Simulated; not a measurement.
{"formula": "LaAu2Ge2", "space_group": "I4/mmm", "property": "relaxed structure and ground state", "method": {"name": "BLYP", "program": "dft", "in_general": "The crystal is relaxed with density functional theory in a plane-wave PAW code, using BLYP, a GGA functional, with spin. DFT starts from a learned potential's guess (PET-MAD or PET-OMat) where that lies near the starting structure, and from the starting structure too where the guess goes far. A few collinear magnetic orders are tried wherever a moment survives, and the relaxation keeps the starting symmetry unless such an order lowers it. All this is at 0 K, for perfectly ordered crystals, without zero-point energy, spin–orbit coupling, a Hubbard U or long-range dispersion forces."}, "values": {"volume_Å3_per_atom": 23.18, "density_g_per_cm3": 9.71, "formation_energy_eV_per_atom": -0.546, "band_gap_eV": 0.0, "magnetic_order": "none"}, "structure": {"cell": {"a": 4.684, "c": 10.566}, "sites": [["La", "2a", 0, 0, 0], ["Au", "4d", 0, 0.5, 0.25], ["Ge", "4e", 0, 0, 0.3798]], "relaxed_in": "BLYP", "starting_structure": "a calculated one from the Alexandria database", "before_relaxation": {"space_group": "I4/mmm", "cell": {"a": 4.516, "c": 10.514}, "sites": [["La", "2a", 0, 0, 0], ["Au", "4d", 0, 0.5, 0.25], ["Ge", "4e", 0, 0, 0.3815]]}}, "notes_on_the_results": {"notes": ["Relaxed LaAu₂Ge₂: space group I4/mmm, 5 atoms in the primitive cell, 23.18 Å³ per atom, 9.71 g/cm³", "Neighbours: La has 8 Au at 3.53 Å and 8 Ge at 3.55 Å [2 more Ge at 4.01 Å]. Au has 4 Ge at 2.71 Å, 4 Au at 3.31 Å and 4 La at 3.53 Å. Ge has 1 Ge at 2.54 Å, 4 Au at 2.71 Å and 4 La at 3.55 Å [1 more La at 4.01 Å].", "Formation energy: −0.546 eV per atom, from double hcp La (space group P6_3/mmc), fcc Au (space group Fm-3m) and Ge (space group Fd-3m).", "Magnetism: no moments. No lower state came from starting with parallel or opposed spins.", "Band gap (BLYP): none, so it is a metal. The density of states at the Fermi level, averaged over about 0.1 eV, is 0.35 per eV per atom."]}, "run_times": {"this_calculation": ["The learned potential PET-MAD, first guess at the structure, which DFT may not use (5 atoms): 12 s on 4 vCPUs (Intel Xeon).", "BLYP single point, 9 runs: from 3 s (5 atoms, 75 k-points, spin-polarised) to 12 s (10 atoms, 144 k-points, spin-polarised, light settings) on 4 vCPUs (AMD EPYC), summing to 64 s.", "BLYP relaxation (5 atoms, 400 k-points, 7 steps): 16 s on 4 vCPUs (AMD EPYC).", "BLYP single point with band energies (5 atoms, 400 k-points, bands at 199 k-points): 8 s on 4 vCPUs (AMD EPYC).", "Together these used 6.7 vCPU-minutes."]}}